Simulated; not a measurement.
{"material": "amorphous SiO₂/largely crystalline HfO₂ with an oxide layer of 75% Ti and 25% Y", "family": "dipole layers between amorphous silica and largely crystalline hafnia", "design": {"dopant": "Ti", "codopant": "Y", "share": 25}, "added_cations_1e14_per_cm2": {"Ti": 5.44, "Y": 1.81}, "method": "Learned potentials made this structure. NEP89 quenched the two films, and PET-MAD relaxed them, and then, with every mass set to 25 u, melted the middle of the stack at 5000 K, held it at 3200 K for 4.5 ps, cooled it to 1400 K in 9 ps and then to 100 K, and relaxed it. r²SCAN at 500 eV (PAW, Γ point, dipole correction) then relaxed it for up to 12 steps, towards 0.12 eV/Å. Atoms tagged 0 stayed where the potentials put them, and those tagged 2 moved as one body. The undoped stacks' and crystalline oxides' values were calculated beforehand in the DFT code, with the same PAW files. A threshold shift is the vacuum step of a blank, which is the same stack with a layer of HfO₂, less this stack's.", "check_against_measurements": "This method missed its check: for six elements, differences between mean shifts were 0.32 V off, where 0.25 was allowed and predicting no change gives 0.44. That supports a large change's direction, and not its size. The other quantities are unchecked. Measured with Ti alone, in other stacks: about +0.25 V for 1 nm of its oxide (Maeng et al., Applied Physics Letters 96, 082905, 2010). Measured with Y alone, in other stacks: −0.14 V for 0.1 nm of its oxide, and −0.22 V for 0.7 nm (Zheng et al., IEEE Transactions on Electron Devices, 2022).", "limits": "There is no silicon channel, gate metal or fixed charge, and the layer was put at the interface by hand. The potentials have no explicit long-range electrostatics. PET-MAD's energies favour large dipoles more than r²SCAN's do, so it probably exaggerates differences between layers. The slab's free faces can set its gap. The melt's height is fixed by an assumed volume for each oxide, which the added thickness mostly repeats.", "note": "This is one small glass. Its step scatters from glass to glass by 0.6 to 1.2 V, depending on the layer, so only the mean of many is a prediction. A state's shares are as the DFT code divides it among the atoms, and another division would give other shares.", "zero_of_the_shifts": "The blank only adds HfO₂ to HfO₂, which should shift nothing, yet its vacuum step lies 0.26 ± 0.05 V from that of the stack with no layer, for an unknown cause. So the zero of these shifts is unsure by about that much, and those from the blank were mostly more negative than the measured ones. This layer's mean shift is negative from the blank and positive from the stack with no layer, so the calculation doesn't show which way it moves a threshold.", "threshold_shift_of_all_cells_V": {"mean": -0.105, "standard_error": 0.063, "cells": 127, "mean_from_the_stack_with_no_layer": 0.158}, "r2SCAN": {"vacuum_step_hafnia_less_silica_eV": -2.685, "slab_gap_eV": 2.504, "highest_filled_state_shares": {"O": 0.95, "Si": 0.03, "Hf": 0.0, "Ti": 0.0, "Y": 0.02}, "lowest_empty_state_shares": {"O": 0.21, "Si": 0.0, "Hf": 0.05, "Ti": 0.74, "Y": 0.0}, "threshold_shift_V": 1.097, "largest_force_left_eV_per_angstrom": 0.069, "dopants": {"Ti": {"effective_coordination_number": 4.5, "oxygen_bond_angstrom": 1.877, "share_of_its_oxygens_on_Si": 0.4, "share_of_its_oxygens_on_Hf": 0.52}, "Y": {"effective_coordination_number": 4.64, "oxygen_bond_angstrom": 2.222, "share_of_its_oxygens_on_Si": 0.8, "share_of_its_oxygens_on_Hf": 0.1}}, "Si_O_Si_bridges": 40, "oxygens_on_one_Si": 16, "O_O_bonds": 0}, "structure_from_the_learned_potentials": {"cell_angstrom": [10.5, 10.5, 29.0], "elements": "O Si O O Si O O O O O O O Si Si O O Si Si O O Si O O O O O O Si Si O Si Si O Si Si Si O Si O O O Si Si O O O O O Si Si O O Si Si O O O O O O Si O O O O Si O O O O Si O O O O Hf O O Hf O O O O O O O Hf O O O O O O Hf O O O O Hf O O O Hf Hf O O Hf Hf O O O O O O O O Hf O Hf O Hf Hf O Hf O Hf O Hf O Hf Hf O Hf O O Hf O Hf Hf O O Hf O Hf O Ti O O Ti O O Ti O O Ti O O O O Ti O O O Y Ti O Y", "tags": "11101010001001110000010010011111101100010101111100010010000101001011001012222211221111222121212211221211112221111112122212222121211121212221121111111111111111111111111", "positions_angstrom": [[1.863, 5.346, 9.838], [1.848, 6.461, 11.004], [0.024, 1.627, 10.756], [10.174, 3.996, 5.266], [2.724, 2.014, 13.907], [6.128, 1.006, 5.744], [5.906, 1.71, 10.363], [4.032, 7.667, 8.368], [0.287, 7.834, 7.582], [8.171, 8.088, 7.932], [2.0, 1.449, 15.248], [9.475, 1.37, 5.658], [5.433, 10.312, 6.639], [3.059, 4.282, 9.566], [9.857, 8.601, 9.906], [0.555, 9.247, 12.217], [9.619, 8.668, 8.332], [2.504, 10.096, 6.9], [2.319, 4.42, 5.645], [2.261, 8.677, 6.098], [0.765, 8.012, 6.038], [7.021, 7.011, 10.031], [1.303, 0.606, 6.527], [10.314, 9.224, 5.427], [8.155, 5.45, 11.921], [5.412, 8.695, 6.321], [7.575, 3.194, 5.568], [0.902, 5.81, 15.836], [3.756, 4.748, 15.059], [4.372, 4.8, 10.376], [7.505, 6.841, 11.584], [9.122, 2.327, 10.294], [9.764, 3.786, 9.819], [4.936, 7.294, 7.064], [6.487, 2.365, 11.781], [1.245, 2.574, 11.338], [6.409, 2.52, 7.871], [6.594, 1.3, 8.932], [6.242, 6.45, 7.511], [2.406, 2.899, 10.203], [8.523, 5.543, 8.49], [10.096, 8.213, 11.478], [10.264, 0.127, 6.311], [8.202, 1.364, 9.341], [2.494, 5.61, 15.58], [0.333, 6.712, 11.568], [8.116, 2.665, 11.558], [6.036, 6.831, 12.386], [9.132, 2.937, 5.975], [0.816, 5.0, 5.899], [6.099, 10.469, 8.121], [2.151, 7.866, 10.241], [6.217, 2.586, 6.245], [9.75, 4.507, 8.364], [3.961, 2.334, 18.207], [9.269, 3.171, 7.579], [0.504, 5.069, 7.497], [4.152, 6.164, 6.187], [0.719, 6.55, 5.334], [3.969, 9.473, 10.682], [3.755, 4.588, 6.418], [0.486, 4.542, 16.824], [2.544, 9.824, 8.492], [3.454, 4.271, 7.981], [3.034, 6.196, 12.101], [7.463, 6.754, 8.504], [5.706, 3.71, 12.264], [6.417, 1.252, 12.972], [3.888, 0.28, 6.498], [4.923, 3.544, 5.919], [3.293, 8.716, 9.445], [9.679, 10.195, 7.774], [1.365, 7.621, 19.429], [2.754, 2.385, 21.714], [0.028, 2.377, 21.908], [4.158, 7.627, 22.204], [2.786, 0.628, 23.665], [8.038, 0.629, 23.665], [8.046, 9.373, 16.242], [7.101, 0.452, 15.43], [0.022, 5.874, 21.913], [8.032, 4.128, 23.679], [6.63, 7.662, 19.692], [6.538, 2.336, 17.663], [6.629, 0.593, 19.645], [9.083, 2.565, 18.008], [9.405, 4.124, 22.204], [2.782, 4.126, 23.674], [0.348, 0.622, 23.723], [10.497, 5.861, 14.562], [2.746, 5.871, 21.716], [3.879, 7.647, 20.064], [7.996, 5.872, 21.718], [7.753, 5.81, 19.597], [8.005, 2.388, 21.718], [0.029, 9.372, 21.905], [9.175, 0.575, 19.888], [7.518, 7.9, 15.051], [1.496, 2.376, 23.296], [8.035, 7.625, 23.669], [0.658, 7.113, 16.841], [5.594, 7.632, 23.734], [0.016, 0.68, 18.273], [8.1, 2.093, 16.197], [9.264, 8.996, 17.993], [9.395, 0.503, 16.468], [4.158, 4.128, 22.203], [6.747, 2.38, 23.301], [5.275, 9.376, 21.912], [9.143, 7.644, 20.098], [4.563, 0.432, 16.127], [9.119, 4.046, 20.063], [9.374, 5.84, 18.338], [3.848, 4.145, 20.029], [6.703, 9.377, 17.719], [0.344, 7.625, 23.728], [5.104, 4.162, 18.164], [5.598, 0.628, 23.726], [9.41, 7.623, 22.201], [5.591, 4.128, 23.732], [7.821, 9.312, 19.597], [4.164, 0.63, 22.2], [2.783, 7.625, 23.671], [6.742, 5.877, 23.304], [5.279, 2.38, 21.911], [7.729, 2.384, 19.586], [5.272, 5.88, 21.917], [2.597, 9.432, 19.54], [2.753, 9.375, 21.715], [2.646, 5.936, 19.68], [5.194, 7.522, 18.16], [6.44, 5.807, 18.011], [1.495, 9.372, 23.296], [2.548, 9.29, 14.72], [8.005, 9.375, 21.716], [2.537, 2.348, 19.623], [0.341, 4.124, 23.73], [9.415, 0.624, 22.198], [6.745, 9.377, 23.298], [3.904, 0.611, 20.002], [1.581, 10.009, 17.603], [1.491, 5.872, 23.3], [4.08, 9.34, 18.145], [5.146, 0.654, 18.165], [8.582, 3.278, 14.855], [10.412, 4.019, 18.412], [4.725, 5.699, 14.132], [1.939, 1.584, 12.502], [5.521, 0.329, 14.267], [1.379, 0.543, 19.905], [3.881, 5.911, 18.138], [2.703, 10.383, 16.0], [5.314, 9.102, 13.842], [0.731, 3.793, 12.202], [4.786, 5.36, 12.095], [1.311, 4.407, 19.577], [3.932, 0.965, 13.6], [6.581, 4.019, 19.731], [4.667, 4.127, 16.229], [5.789, 7.446, 14.511], [5.113, 7.538, 16.143], [8.55, 8.031, 12.039], [1.04, 2.377, 18.23], [9.513, 4.529, 13.212], [10.304, 7.45, 18.401], [3.197, 3.546, 14.063], [2.619, 9.709, 12.41]]}, "structure_after_r2SCAN": {"cell_angstrom": [10.5, 10.5, 29.0], "elements": "O Si O O Si O O O O O O O Si Si O O Si Si O O Si O O O O O O Si Si O Si Si O Si Si Si O Si O O O Si Si O O O O O Si Si O O Si Si O O O O O O Si O O O O Si O O O O Si O O O O Hf O O Hf O O O O O O O Hf O O O O O O Hf O O O O Hf O O O Hf Hf O O Hf Hf O O O O O O O O Hf O Hf O Hf Hf O Hf O Hf O Hf O Hf Hf O Hf O O Hf O Hf Hf O O Hf O Hf O Ti O O Ti O O Ti O O Ti O O O O Ti O O O Y Ti O Y", "tags": "11101010001001110000010010011111101100010101111100010010000101001011001012222211221111222121212211221211112221111112122212222121211121212221121111111111111111111111111", "positions_angstrom": [[1.898, 5.303, 9.824], [1.894, 6.423, 10.973], [0.041, 1.497, 10.588], [10.174, 3.996, 5.266], [2.769, 1.737, 13.676], [6.128, 1.006, 5.744], [5.924, 1.674, 10.367], [4.032, 7.667, 8.368], [0.287, 7.834, 7.582], [8.171, 8.088, 7.932], [2.032, 1.174, 15.012], [9.475, 1.37, 5.658], [5.433, 10.312, 6.639], [3.042, 4.195, 9.527], [9.866, 8.573, 9.907], [0.515, 9.148, 12.262], [9.619, 8.668, 8.332], [2.504, 10.096, 6.9], [2.319, 4.42, 5.645], [2.261, 8.677, 6.098], [0.765, 8.012, 6.038], [6.983, 7.013, 10.01], [1.303, 0.606, 6.527], [10.314, 9.224, 5.427], [8.226, 5.338, 11.719], [5.412, 8.695, 6.321], [7.575, 3.194, 5.568], [0.954, 5.453, 15.568], [3.822, 4.42, 14.848], [4.374, 4.612, 10.361], [7.547, 6.731, 11.505], [9.158, 2.261, 10.204], [9.784, 3.75, 9.813], [4.936, 7.294, 7.064], [6.565, 2.275, 11.759], [1.283, 2.379, 11.196], [6.409, 2.52, 7.871], [6.594, 1.3, 8.932], [6.242, 6.45, 7.511], [2.385, 2.789, 10.047], [8.523, 5.543, 8.49], [10.098, 8.129, 11.458], [10.264, 0.127, 6.311], [8.201, 1.329, 9.288], [2.546, 5.261, 15.35], [0.369, 6.645, 11.504], [8.2, 2.548, 11.533], [6.094, 6.638, 12.324], [9.132, 2.937, 5.975], [0.816, 5.0, 5.899], [6.099, 10.469, 8.121], [2.198, 7.88, 10.281], [6.217, 2.586, 6.245], [9.75, 4.507, 8.364], [4.062, 1.942, 17.94], [9.269, 3.171, 7.579], [0.504, 5.069, 7.497], [4.152, 6.164, 6.187], [0.719, 6.55, 5.334], [4.066, 9.442, 10.62], [3.755, 4.588, 6.418], [0.56, 4.159, 16.529], [2.544, 9.824, 8.492], [3.454, 4.271, 7.981], [3.096, 6.16, 12.046], [7.463, 6.754, 8.504], [5.834, 3.634, 12.248], [6.476, 1.146, 12.926], [3.888, 0.28, 6.498], [4.923, 3.544, 5.919], [3.328, 8.72, 9.409], [9.679, 10.195, 7.774], [1.474, 7.237, 19.142], [2.851, 1.985, 21.42], [0.125, 1.976, 21.614], [4.255, 7.226, 21.91], [2.883, 0.228, 23.371], [8.135, 0.228, 23.371], [8.185, 9.023, 15.965], [7.201, 0.079, 15.209], [0.119, 5.473, 21.619], [8.129, 3.727, 23.385], [6.749, 7.278, 19.413], [6.645, 1.958, 17.408], [6.736, 0.216, 19.405], [9.194, 2.179, 17.724], [9.502, 3.723, 21.91], [2.879, 3.725, 23.38], [0.444, 0.221, 23.429], [10.51, 5.581, 14.333], [2.842, 5.47, 21.423], [3.977, 7.238, 19.786], [8.092, 5.471, 21.424], [7.852, 5.426, 19.302], [8.102, 1.987, 21.424], [0.126, 8.971, 21.611], [9.278, 0.195, 19.603], [7.573, 7.519, 14.873], [1.593, 1.976, 23.002], [8.132, 7.224, 23.375], [0.75, 6.746, 16.585], [5.69, 7.231, 23.44], [0.117, 0.3, 17.978], [8.2, 1.736, 15.919], [9.392, 8.636, 17.721], [9.534, 0.151, 16.177], [4.255, 3.727, 21.909], [6.844, 1.979, 23.007], [5.371, 8.976, 21.618], [9.248, 7.256, 19.814], [4.655, 0.096, 15.905], [9.237, 3.646, 19.776], [9.475, 5.451, 18.062], [3.953, 3.754, 19.75], [6.848, 9.041, 17.456], [0.44, 7.224, 23.435], [5.206, 3.766, 17.901], [5.695, 0.227, 23.432], [9.507, 7.222, 21.907], [5.688, 3.727, 23.438], [7.93, 8.935, 19.304], [4.261, 0.229, 21.906], [2.88, 7.224, 23.377], [6.839, 5.476, 23.01], [5.376, 1.98, 21.617], [7.837, 1.997, 19.299], [5.368, 5.479, 21.624], [2.695, 9.053, 19.254], [2.849, 8.974, 21.422], [2.734, 5.546, 19.391], [5.277, 7.124, 17.916], [6.541, 5.417, 17.731], [1.592, 8.971, 23.002], [2.61, 8.945, 14.526], [8.101, 8.974, 21.422], [2.633, 1.966, 19.333], [0.438, 3.723, 23.436], [9.512, 0.223, 21.904], [6.842, 8.976, 23.004], [4.0, 0.232, 19.734], [1.718, 9.66, 17.329], [1.588, 5.471, 23.006], [4.219, 8.966, 17.929], [5.265, 0.264, 17.92], [8.604, 3.001, 14.644], [10.511, 3.615, 18.117], [4.777, 5.442, 14.003], [2.023, 1.326, 12.264], [5.582, 0.058, 14.094], [1.474, 0.154, 19.627], [3.978, 5.51, 17.869], [2.776, 10.105, 15.734], [5.403, 8.842, 13.644], [0.818, 3.55, 12.153], [4.825, 5.211, 12.017], [1.423, 4.013, 19.278], [3.957, 0.642, 13.446], [6.694, 3.636, 19.464], [4.729, 3.739, 15.981], [5.842, 7.185, 14.326], [5.128, 7.257, 15.951], [8.556, 7.917, 12.01], [1.147, 1.99, 17.94], [9.498, 4.264, 12.989], [10.399, 7.072, 18.129], [3.286, 3.256, 13.807], [2.639, 9.431, 12.274]]}, "run_times": ["melt and quench of 2 cells with the learned potential PET-MAD, 64 runs (167 atoms): 3,027 to 7,310 s each on 4 vCPUs (AMD EPYC, Intel Xeon).", "r²SCAN relaxation, 128 runs (167 atoms): 113 to 884 s each on 16 vCPUs (AMD EPYC, Intel Xeon).", "HSE06 single point, 4 runs (167 atoms): 478 to 940 s each on 16 vCPUs (AMD EPYC, Intel Xeon)."]}